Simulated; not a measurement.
{"formula": "Ba8Sr3CaW4O24", "space_group": "P-1", "property": "relaxed structure and formation energy", "method": {"name": "r²SCAN", "program": "dft", "known_error": "On oxides and halides in our tests, it missed measured formation enthalpies by 0.07 eV per atom and volumes by 1% on average. Its competing phases and elements may have used any of our builds. Put on one zero, their energies agreed within 0.13 meV per atom in nine of ten, but about one magnetic run in fifty ended in another state."}, "notes": ["A learned potential took the relaxation's first steps, and DFT finished it. No distortion of lower symmetry was looked for, except any that an order of spins or orbitals brings, so the crystal may be unstable against one.", "The values with spin–orbit coupling rest on a further run, with no atom moved. All the others leave it out.", "The hull is built from a list of measured and predicted phases of these elements, in the same method. Most of those were relaxed by a learned potential and then loosely by DFT, which in a few left the potential's cell as it was.", "In our tests the cohesive energies of 22 transition metals missed by 0.4 eV per atom on average, and a compound carries its elements' errors in proportion.", "A label such as Ba1 counts that element's sites, in the structure's order.", "Our list of phases has no other structure of this formula, so none was compared.", "The relaxed crystal is itself among the listed phases, one from the Materials Project.", "In a wide-gap oxide of Ti, V, Nb, Ta, Mo or W, the gap in r²SCAN is typically 0 to 15% below the measured edge of absorption, by our tests."], "caution": "Some of these results are doubtful; see the notes after them.", "values": {"formation_energy_eV_per_atom": -3.011, "energy_above_hull_meV_per_atom": 3, "cohesive_energy_eV_per_atom": 6.11, "band_gap_eV": 3.36, "density_g_per_cm3": 6.71, "volume_Å3_per_atom": 15.59, "magnetic_order": "none", "formation_energy_with_spin_orbit_eV_per_atom": -3.006, "band_gap_with_spin_orbit_eV": 3.34, "dimensions_of_bonding": 3, "is_polar": false, "nearest_neighbours_Å": {"W–O": 1.91, "Ca–O": 2.32, "Sr–O": 2.41, "Ba–O": 2.66}, "neighbours": {"Ba1": "11 O at 2.70 to 3.22 Å [1 more O at 3.52 Å]", "Ba2": "10 O at 2.69 to 3.29 Å [2 more O at 3.44 to 3.46 Å]", "Ba3 and Ba4": "12 O at 2.66 to 3.39 Å [distorted BaO₁₂ cuboctahedron]", "Sr1 and Sr2": "6 O at 2.41 to 2.45 Å [SrO₆ octahedron, angles 85 to 94°]", "Ca": "6 O (2 at 2.32, 2 at 2.33 and 2 at 2.34 Å) [CaO₆ octahedron]", "W1 and W2": "6 O at 1.91 to 1.95 Å [WO₆ octahedron]", "O1, O3 and O6": "1 W at 1.92 to 1.93 Å, 1 Sr at 2.41 to 2.43 Å and 4 Ba (2 at 2.72 to 2.83 and 2 at 3.20 to 3.39 Å)", "O2, O8 and O11": "1 W at 1.92 to 1.93 Å, 1 Sr at 2.42 to 2.45 Å and 3 Ba at 2.66 to 3.23 Å", "O4 and O9": "1 W at 1.91 to 1.93 Å, 1 Sr at 2.41 to 2.42 Å and 4 Ba at 2.77 to 3.39 Å", "O5, O7 and O10": "1 W at 1.94 to 1.95 Å, 1 Ca at 2.32 to 2.34 Å and 4 Ba at 2.70 to 3.31 Å", "O12": "1 W at 1.93 Å, 1 Sr at 2.42 Å and 3 Ba (1 at 2.76, 1 at 2.78 and 1 at 3.27 Å)"}, "shortest_distances_of_other_pairs_Å": {"Ba–W": 3.61, "Ba–Ca": 3.64, "Ba–Sr": 3.69}, "lowest_mixture_of_other_formulas": [{"formula": "Ba2SrWO6", "space_group": "C2/m", "share_of_atoms": 0.75, "formation_energy_eV_per_atom": -2.995, "structure_is_from": "the Materials Project"}, {"formula": "Ba2CaWO6", "space_group": "C2/m", "share_of_atoms": 0.25, "formation_energy_eV_per_atom": -3.073, "structure_is_from": "the Materials Project"}], "energy_above_that_mixture_meV_per_atom": 3}, "structure": {"cell": {"a": 6, "b": 10.43, "c": 10.547, "alpha": 81.01, "beta": 73.25, "gamma": 90.01}, "sites": [["Ba", "2i", 0.0595, 0.6825, 0.8781], ["Ba", "2i", 0.187, 0.0621, 0.6302], ["Ba", "2i", 0.3183, 0.4381, 0.3659], ["Ba", "2i", 0.44, 0.8069, 0.1274], ["Sr", "1a", 0, 0, 0], ["Sr", "2i", 0.2489, 0.7508, 0.501], ["Ca", "1e", 0.5, 0.5, 0], ["W", "2i", 0.1209, 0.3778, 0.7518], ["W", "2i", 0.3769, 0.1275, 0.2473], ["O", "2i", 0.0905, 0.6714, 0.34], ["O", "2i", 0.1341, 0.1755, 0.3942], ["O", "2i", 0.1045, 0.2021, 0.8454], ["O", "2i", 0.1403, 0.553, 0.6604], ["O", "2i", 0.1475, 0.5799, 0.1089], ["O", "2i", 0.1466, 0.0821, 0.1654], ["O", "2i", 0.3258, 0.427, 0.8514], ["O", "2i", 0.3791, 0.9221, 0.8969], ["O", "2i", 0.3551, 0.9519, 0.3435], ["O", "2i", 0.403, 0.3034, 0.149], ["O", "2i", 0.3824, 0.3376, 0.6114], ["O", "2i", 0.3963, 0.827, 0.6678]], "relaxed_in": "r²SCAN", "before_relaxation": {"source": "a calculated one from the Materials Project", "space_group": "P-1", "cell": {"a": 6.155, "b": 10.528, "c": 10.635, "alpha": 81, "beta": 73.19, "gamma": 90}, "sites": [["Ba", "2i", 0.0611, 0.682, 0.8765], ["Ba", "2i", 0.1865, 0.0655, 0.6262], ["Ba", "2i", 0.3163, 0.4353, 0.369], ["Ba", "2i", 0.4385, 0.8118, 0.1241], ["Sr", "1a", 0, 0, 0], ["Sr", "2i", 0.251, 0.75, 0.4988], ["Ca", "1e", 0.5, 0.5, 0], ["W", "2i", 0.1226, 0.3768, 0.753], ["W", "2i", 0.3768, 0.1276, 0.2479], ["O", "2i", 0.0809, 0.6958, 0.332], ["O", "2i", 0.1146, 0.1725, 0.3876], ["O", "2i", 0.1225, 0.2084, 0.8614], ["O", "2i", 0.1251, 0.5449, 0.6445], ["O", "2i", 0.1476, 0.5776, 0.1108], ["O", "2i", 0.168, 0.0563, 0.1661], ["O", "2i", 0.3259, 0.4468, 0.8426], ["O", "2i", 0.3633, 0.9184, 0.8898], ["O", "2i", 0.3764, 0.959, 0.3581], ["O", "2i", 0.3826, 0.2979, 0.1373], ["O", "2i", 0.3865, 0.3332, 0.6147], ["O", "2i", 0.4188, 0.8012, 0.6667]]}}, "notes_on_the_results": {"notes": ["Through its 10 to 12 O, each Ba shares faces with 4 to 6 Ba, 1 to 3 Sr, 0 to 2 Ca and 2 to 4 W, edges with 0 to 2 Ba, 0 to 2 Sr and 0 to 2 W, and corners with 9 to 12 Ba. Through its 6 O, each Sr shares faces with 6 Ba, edges with 2 Ba, and corners with 6 W. Through its 6 O, Ca shares faces with 8 Ba, and corners with 6 W. Through its 6 O, W1 shares faces with 8 Ba, and corners with 4 Sr and 2 Ca. Through its 6 O, W2 shares faces with 5 Ba, edges with 3 Ba, and corners with 5 Sr and 1 Ca.", "The formation energy is relative to bcc Ba, fcc Sr (ferromagnetic in r²SCAN, unlike the real metal; the moments lower that metal by about 8 meV per Sr atom), fcc Ca, bcc W and O₂ molecules.", "No moments survive from a start with parallel spins.", "Whether the band gap is direct is left open, since the calculated cell is nearly 4 copies of a smaller one, whose bands it folds together."]}, "run_times": {"relaxation_and_ground_state": ["The learned potential PET-MAD, first guess at the structure, which DFT may not use (40 atoms): 17 s on 4 vCPUs (AMD EPYC).", "r²SCAN single point, 3 runs (40 atoms): from 9 s (12 k-points) to 29 s (72 k-points) on 16 vCPUs (AMD EPYC), summing to 56 s.", "r²SCAN relaxation (40 atoms, 16 k-points, 7 steps): 27 s on 16 vCPUs (AMD EPYC).", "r²SCAN single point with band energies, 2 runs (40 atoms, 16 k-points): 22 s (bands at 22 k-points) and 35 s (bands at 75 k-points) on 16 vCPUs (AMD EPYC).", "r²SCAN+SOC single point with band energies (40 atoms, 12 k-points, bands at 11 k-points): 22 s on 16 vCPUs (AMD EPYC).", "Together these used 44 vCPU-minutes."]}}